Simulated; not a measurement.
{"formula": "AgS2O6F2", "space_group": "P2_1/c", "property": "orbital make-up of the electronic states", "method": {"name": "r²SCAN, with Löwdin's projections of the states", "program": "our DFT code", "known_error": "In our tests on 61 crystals, our DFT code and VASP agreed within 0.05 eV on a centre and 1 point on a share nine times in ten, but another choice of orbitals often changes a share by 10 to 60% of itself, and typically moves a centre by 0.1 eV, or by 0.3 for an early metal's d and 0.7 for a metal's p."}, "notes": ["Our DFT code projects the states on free atoms' orbitals, made orthogonal by Löwdin's method, and our own script averages over energy, so counts and shares are approximate.", "A shell's centre is the mean energy of the middle 80% of its filled states, over all its element's atoms, and its marks are the means around their 10% and 90% points. Its count includes its share of the bonds, so a formally empty shell has one too.", "What a shell has below the lowest energy that is counted, as in the 2s bands of N, O and F, is left out, so its count can be short.", "Energies are from the valence-band top, and states are counted down to −12 eV. A shell may have gaps between its marks, so its centre is a mean and needn't be a level. Weight in a distant band can pull a mark far out, and the centre too.", "The shares of the highest filled and the lowest empty state are means over any states that are degenerate with them. Those within 0.3 eV can differ, since a flatter band nearby can outweigh that state.", "The rest of the states lies in shells that aren't named, such as most elements' outer s, or in no orbital, as between the atoms. Most metals' empty p shells aren't projected on, so their neighbours' counts and shares take in part of that weight.", "The remaining notes are on the crystal's structure and ground state.", "r²SCAN can choose the wrong magnetic order, or give one to a crystal that really has none."], "caution": "The crystal's structure or ground state is in some doubt; see the notes after the results.", "structure": {"cell": {"a": 10.24, "b": 7.819, "c": 8.965, "beta": 113.46}, "sites": [["Ag", "2a", 0, 0, 0], ["Ag", "2d", 0.5, 0, 0.5], ["S", "4e", 0.1467, 0.2193, 0.3306], ["S", "4e", 0.344, 0.7344, 0.2034], ["O", "4e", 0.0255, 0.2045, 0.174], ["O", "4e", 0.1465, 0.1186, 0.9108], ["O", "4e", 0.2101, 0.6906, 0.6798], ["O", "4e", 0.282, 0.1744, 0.3311], ["O", "4e", 0.3515, 0.6641, 0.0567], ["O", "4e", 0.4709, 0.6641, 0.7957], ["F", "4e", 0.114, 0.0833, 0.4392], ["F", "4e", 0.3585, 0.5747, 0.3134]], "relaxed_in": "r²SCAN", "starting_structure": "a calculated one from the Materials Project"}, "values": {"filled_shells": {"Ag 4d": {"electrons_per_atom": 9.4, "centre_eV": -2.47, "lower_mark_eV": -4.9, "upper_mark_eV": -0.9}, "S 3p": {"electrons_per_atom": 1.3, "centre_eV": -6.76, "lower_mark_eV": -8.9, "upper_mark_eV": -3.1}, "O 2p": {"electrons_per_atom": 4.8, "centre_eV": -3.48, "lower_mark_eV": -7.3, "upper_mark_eV": -1.1}, "F 2p": {"electrons_per_atom": 5.4, "centre_eV": -5.4, "lower_mark_eV": -9.3, "upper_mark_eV": -2.8}}, "shares_within_0.3_eV_of_the_valence_band_top_percent": {"O 2p": 67, "Ag 4d": 29, "the rest": 3}, "shares_within_0.3_eV_of_the_conduction_band_bottom_percent": {"Ag 4d": 50, "O 2p": 44, "S 3p": 1, "the rest": 5}, "shares_of_the_highest_filled_state_percent": {"O 2p": 72, "Ag 4d": 26, "the rest": 2}, "shares_of_the_lowest_empty_state_percent": {"Ag 4d": 57, "O 2p": 36, "S 3p": 1, "F 2p": 1, "the rest": 5}, "other_spins_edge_below_the_valence_band_top_eV": 0.29, "other_spins_edge_above_the_conduction_band_bottom_eV": 4.47, "top_and_bottom_have_opposite_spins": true}, "ground_state": {"method": "r²SCAN", "program": "our DFT code", "energy_above_hull_meV_per_atom": 0, "magnetic_order": "ferromagnetic", "kind_of_order_is_decided_in_this_method": false}, "notes_on_the_results": {"notes": ["The remaining notes are on the crystal's structure and ground state.", "The magnetic order is undecided, since the lowest states are too close to rank with confidence.", "Without a U, the gap in r²SCAN of a compound with moments on an open d shell can be several times too narrow."]}, "run_times": {"this_property": ["Our DFT code, r²SCAN single point with density of states (44 atoms, 48 k-points, 294-point k-mesh for the density of states, spin-polarised): 4.4 min on 16 vCPUs (AMD EPYC)."]}}